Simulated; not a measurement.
{"material": "P6₃/mmc AlTi₄N₃(0001) on P4₂/mnm RuO₂(100)", "family": "joints between two conductors", "design": {"substrate": "RuO2", "film": "AlTi4N3", "fit": 1}, "method": "One abrupt interface between two stoichiometric slabs in vacuum, at 0 K, with the film strained to the substrate. Indices are on the axes of each space group's standard setting. Each crystal was relaxed beforehand in r²SCAN+rVV10 in VASP. The learned potential PET-MAD ranked its faces and endings, and with D3 chose the arrangement, and but for magnetic metals and some other magnets set the film's thinning and inner displacements and each slab's far face, which DFT holds as they are. r²SCAN+rVV10 in our DFT code (PAW, 480 eV, dipole correction) relaxed up to 6 Å on each side of the interface, and the same atoms of each slab alone, for up to three pairs of endings. The values are those of the pair with the highest work of separation less the cost of its two cuts, which is the potential's less what the bare slabs gain in DFT.", "check_against_measurements": {"summary": "The works were compared with published values for 30 pairs. The 6 pairs of solid elements, whose values rest on estimated surface energies, were 0.27 J/m² off (root mean square), but the 24 of a metal on a carbide, nitride or boride, mostly measured as liquid drops and then raised by 28% (the median by which the solid metals' calculated surface energies exceed their liquids' measured surface tensions), were 1.3 J/m² too high on average, and their differences hardly beat predicting none (1.15 against 1.26 J/m²). The work functions of 41 faces, nearly all of elements, were 0.31 eV off, and 0.11 eV too low on average. Works between other compounds, and the distance, are unchecked. About a fifth of the library was added after this comparison: most of its magnets, ordered alloys and semimetals, every crystal of over 24 atoms, and those with Pr, Nd or a noble gas.", "properties": {"work of separation": {"bar": "missed, with an error in a change of 1.18 J/m², against a bar of 0.45 and 1.44 for predicting no change", "least_change_taken_as_resolved": "1.45 J/m²"}, "contact potential": {"bar": "missed, with an error in a change of 0.41 eV, against a bar of 0.30 and 0.82 for predicting no change", "least_change_taken_as_resolved": "0.45 eV"}}}, "warnings": ["Nothing tests how far the two crystals would react in time, or whether this interface could be grown. Other faces, endings or oxygen contents can give very different values."], "caution": "Some of these results are doubtful; see the notes after them.", "substrate": {"formula": "RuO2", "space_group": "P4_2/mnm", "lattice_lengths_A": [4.469, 4.469, 3.11], "face": "(100)", "cells_in_the_ending": 1, "outer_planes_before_relaxing": "O, Ru at 0.9 Å, O at 1.7 Å, O at 2.2 Å", "on_the_relaxed_bare_face": "each element's outermost atom lies at a depth of 0.0 Å for O and 0.9 Å for Ru", "bare_work_function_eV": 5.8}, "film": {"formula": "AlTi4N3", "space_group": "P6_3/mmc", "lattice_lengths_A": [2.978, 2.978, 23.392], "face": "(0001)", "cells_in_the_ending": 1, "outer_planes_before_relaxing": "Ti, N at 1.2 Å, Ti at 2.4 Å", "on_the_relaxed_bare_face": "each element's outermost atom lies at a depth of 0.0 Å for Ti, 1.1 Å for N and 9.4 Å for Al", "note": "The lattice lengths are the unstrained crystal's, and the bare levels the strained film's.", "bare_work_function_eV": 4.9}, "fit": "11 cells of AlTi₄N₃(0001) on 6 of RuO₂(100), with [5-4-10] along [01-2], in 83.4 Å² and 196 atoms; the film is strained by +2.2% and −3.4% in the plane and +0.6% along its normal", "values": {"work_of_separation_J_per_m2": 5.89, "shortest_distance_across_A": 1.86, "contact_potential_eV": -0.9}, "standard_errors": {}, "definitions": {"work_of_separation_J_per_m2": "The energy to part the interface into two relaxed slabs, with the film still strained.", "shortest_distance_across_A": "The shortest distance between an atom of the substrate and one of the film.", "contact_potential_eV": "The film's work function less the substrate's, on the bare faces that join."}, "search": ["the learned potential PET-MAD, with D3's dispersion, relaxed 32 placings of 2 pairs of endings, and has a work of separation of 6.16 J/m² for this one", "RuO₂ ends, before relaxing and in one cell of its face, in O, Ru at 0.9 Å, O at 1.7 Å, O at 2.2 Å", "AlTi₄N₃ ends, before relaxing and in one cell of its face, in Ti, N at 1.2 Å, Ti at 2.4 Å"], "other_endings": [], "bonding": "shortest distance across 1.86 Å (Ti–O, the film's atom first); contacts within 1.17 times their covalent radii and 0.7 Å of both atoms' shortest: Ti–O 22.8 per nm² at 1.86–2.12 Å, Ti–Ru 9.6 per nm² at 2.38–2.64 Å", "structure": {"cell_A": [[6.22, 4.469, 0.0], [-6.22, 8.937, 0.0], [0.0, 0.0, 38.4]], "symbols": "O Ru O O Ru O O Ru O O Ru O O Ru O O Ru O O Ru O O Ru O O Ru O O Ru O O Ru O O Ru O O Ru O O Ru O O Ru O O Ru O O Ru O O Ru O O Ru O O Ru O O Ru O O Ru O O Ru O O Ru O O Ru O O Ru O O Ru O O Ru O O Ru O O Ru O O Ru O O Ru O O Ru O O Ru O O Ru O O Ru O Al Ti N Ti N Ti N Ti Al Ti N Ti N Ti N Ti Al Ti N Ti N Ti N Ti Al Ti N Ti N Ti N Ti Al Ti N Ti N Ti N Ti Al Ti N Ti N Ti N Ti Al Ti N Ti N Ti N Ti Al Ti N Ti N Ti N Ti Al Ti N Ti N Ti N Ti Al Ti N Ti N Ti N Ti Al Ti N Ti N Ti N Ti", "substrate_atoms": 108, "positions_from_the_learned_potential_A": [[-3.11, 6.06, 7.32], [-1.56, 6.63, 8.25], [-3.11, 7.6, 9.1], [-1.55, 5.34, 9.62], [-3.11, 4.47, 10.49], [-1.55, 8.07, 11.36], [-3.11, 5.84, 11.87], [-1.56, 6.7, 12.74], [-3.11, 7.57, 13.6], [-1.56, 5.34, 14.1], [-3.11, 4.48, 14.97], [-1.56, 8.05, 15.81], [-3.11, 5.82, 16.39], [-1.54, 6.73, 17.22], [-3.11, 7.6, 18.07], [-1.52, 5.56, 18.81], [-3.13, 4.6, 19.41], [-1.43, 7.48, 20.36], [-3.11, 10.53, 7.32], [-1.56, 11.09, 8.25], [3.11, 3.13, 9.1], [-1.55, 9.81, 9.62], [-3.11, 8.94, 10.49], [4.67, 3.6, 11.36], [-3.11, 10.31, 11.87], [-1.56, 11.17, 12.74], [3.11, 3.1, 13.6], [-1.56, 9.81, 14.1], [-3.11, 8.93, 14.96], [4.66, 3.6, 15.83], [-3.13, 10.28, 16.33], [-1.59, 11.17, 17.18], [3.08, 3.1, 18.09], [-1.67, 9.83, 18.59], [-3.27, 9.01, 19.35], [-1.3, 11.63, 20.56], [-0.0, 1.59, 7.32], [1.55, 2.16, 8.25], [0.0, 3.13, 9.1], [-4.67, 9.81, 9.62], [0.0, 0.01, 10.49], [1.56, 3.6, 11.36], [0.0, 1.37, 11.87], [1.56, 2.23, 12.74], [-0.0, 3.1, 13.6], [-4.67, 9.81, 14.1], [6.22, 4.47, 14.96], [1.57, 3.61, 15.83], [-0.03, 1.39, 16.3], [1.53, 2.22, 17.17], [0.06, 3.18, 17.99], [-4.88, 9.75, 18.52], [6.01, 4.44, 19.45], [2.23, 1.68, 20.62], [-0.0, 6.06, 7.32], [1.55, 6.63, 8.25], [0.0, 7.6, 9.1], [1.56, 5.34, 9.62], [0.0, 4.47, 10.49], [1.56, 8.07, 11.36], [0.0, 5.84, 11.87], [1.56, 6.7, 12.74], [0.0, 7.57, 13.6], [1.56, 5.34, 14.1], [0.01, 4.49, 14.98], [1.55, 8.05, 15.8], [0.02, 5.82, 16.4], [1.59, 6.79, 17.23], [0.02, 7.64, 18.0], [1.79, 5.82, 19.17], [0.52, 4.38, 19.46], [1.46, 7.97, 20.42], [-0.0, 10.53, 7.32], [1.55, 11.09, 8.25], [0.0, 12.07, 9.1], [1.56, 9.81, 9.62], [0.0, 8.94, 10.49], [-4.66, 8.07, 11.36], [0.0, 10.31, 11.87], [-4.67, 6.7, 12.74], [0.0, 12.04, 13.6], [1.56, 9.81, 14.1], [-0.01, 8.93, 14.97], [-4.67, 8.06, 15.82], [-0.01, 10.29, 16.35], [1.53, 11.19, 17.22], [-0.04, 12.03, 18.04], [1.46, 9.94, 18.71], [-0.12, 8.96, 19.4], [-4.79, 7.85, 20.46], [3.11, 6.06, 7.32], [4.66, 6.63, 8.25], [3.11, 7.6, 9.1], [4.67, 5.34, 9.62], [3.11, 4.47, 10.49], [-1.55, 3.6, 11.36], [3.11, 5.84, 11.87], [4.67, 6.7, 12.74], [3.11, 7.57, 13.6], [4.67, 5.34, 14.1], [3.11, 4.48, 14.97], [-1.55, 3.63, 15.81], [3.11, 5.85, 16.37], [-1.55, 2.31, 17.19], [3.13, 7.72, 17.97], [4.65, 5.48, 18.61], [3.18, 4.49, 19.44], [-1.42, 3.61, 20.11], [-0.86, 9.8, 31.08], [-0.26, 8.19, 28.85], [0.88, 9.42, 27.69], [-0.81, 9.83, 26.49], [-0.22, 8.2, 25.25], [0.9, 9.46, 24.05], [-0.74, 9.86, 22.83], [-0.17, 8.24, 21.7], [-0.3, 12.65, 31.08], [0.3, 11.04, 28.85], [-4.78, 7.79, 27.69], [-0.24, 12.67, 26.49], [0.35, 11.07, 25.27], [-4.71, 7.8, 24.01], [-0.19, 12.69, 22.83], [0.34, 11.1, 21.58], [-3.69, 8.99, 31.08], [-3.09, 7.38, 28.85], [-1.95, 8.6, 27.69], [-3.64, 9.02, 26.49], [-3.04, 7.4, 25.25], [-1.91, 8.64, 24.01], [-3.57, 9.04, 22.8], [-3.04, 7.49, 21.52], [3.66, 5.74, 31.08], [4.26, 4.13, 28.85], [5.4, 5.35, 27.69], [3.72, 5.77, 26.49], [4.3, 4.16, 25.25], [5.44, 5.4, 24.0], [3.7, 5.83, 22.76], [4.3, 4.2, 21.66], [0.27, 2.08, 31.08], [-5.35, 9.41, 28.85], [2.01, 1.7, 27.69], [0.32, 2.11, 26.49], [-5.32, 9.43, 25.25], [2.04, 1.73, 24.01], [0.35, 2.17, 22.74], [-5.28, 9.49, 21.64], [3.1, 2.9, 31.08], [-2.53, 10.22, 28.85], [-1.38, 11.45, 27.69], [3.15, 2.92, 26.49], [-2.5, 10.25, 25.26], [-1.33, 11.46, 24.04], [3.19, 2.95, 22.82], [-2.37, 10.31, 21.59], [1.4, 7.77, 31.08], [2.0, 6.16, 28.85], [3.14, 7.39, 27.69], [1.45, 7.8, 26.49], [2.03, 6.18, 25.25], [3.18, 7.38, 24.0], [1.48, 7.77, 22.9], [1.92, 6.17, 21.33], [-1.99, 4.11, 31.08], [-1.4, 2.5, 28.85], [-0.25, 3.73, 27.69], [-1.94, 4.14, 26.49], [-1.35, 2.54, 25.24], [-0.23, 3.77, 23.91], [-1.91, 4.18, 22.71], [-1.31, 2.47, 21.54], [0.83, 4.93, 31.08], [1.43, 3.32, 28.85], [2.57, 4.54, 27.69], [0.89, 4.96, 26.49], [1.46, 3.35, 25.23], [2.62, 4.59, 23.98], [0.96, 4.97, 22.75], [1.53, 3.35, 21.51], [-4.26, 6.15, 31.08], [2.56, 9.0, 28.85], [-2.51, 5.76, 27.69], [-4.2, 6.17, 26.49], [2.61, 9.02, 25.25], [-2.47, 5.78, 23.99], [-4.16, 6.23, 22.78], [2.54, 9.04, 21.74], [-1.43, 6.96, 31.08], [-0.83, 5.35, 28.85], [0.31, 6.57, 27.69], [-1.37, 6.99, 26.49], [-0.8, 5.36, 25.24], [0.35, 6.52, 23.97], [-1.35, 6.99, 22.82], [-1.15, 5.52, 20.86]], "relaxed_positions_A": [[-3.11, 6.06, 7.32], [-1.56, 6.63, 8.25], [-3.11, 7.6, 9.1], [-1.55, 5.34, 9.62], [-3.11, 4.47, 10.49], [-1.55, 8.07, 11.36], [-3.11, 5.84, 11.87], [-1.56, 6.7, 12.74], [-3.11, 7.57, 13.6], [-1.56, 5.34, 14.1], [-3.11, 4.47, 14.97], [-1.56, 8.05, 15.82], [-3.09, 5.81, 16.36], [-1.55, 6.73, 17.22], [-3.12, 7.61, 18.05], [-1.6, 5.61, 18.85], [-3.13, 4.58, 19.39], [-1.52, 7.59, 20.36], [-3.11, 10.53, 7.32], [-1.56, 11.09, 8.25], [3.11, 3.13, 9.1], [-1.55, 9.81, 9.62], [-3.11, 8.94, 10.49], [4.67, 3.6, 11.36], [-3.11, 10.31, 11.87], [-1.56, 11.17, 12.74], [3.11, 3.1, 13.6], [-1.56, 9.81, 14.1], [-3.11, 8.93, 14.96], [4.66, 3.61, 15.84], [-3.13, 10.3, 16.3], [-1.59, 11.18, 17.17], [3.07, 3.11, 18.07], [-1.69, 9.84, 18.55], [-3.29, 8.99, 19.36], [-1.29, 11.62, 20.54], [-0.0, 1.59, 7.32], [1.55, 2.16, 8.25], [0.0, 3.13, 9.1], [-4.67, 9.81, 9.62], [0.0, 0.01, 10.49], [1.56, 3.6, 11.36], [0.0, 1.37, 11.87], [1.56, 2.23, 12.74], [0.0, 3.1, 13.6], [-4.67, 9.81, 14.1], [6.22, 4.47, 14.96], [1.56, 3.61, 15.83], [-0.02, 1.39, 16.29], [1.54, 2.25, 17.17], [0.04, 3.14, 18.03], [-4.86, 9.75, 18.5], [6.05, 4.37, 19.42], [2.24, 1.69, 20.61], [-0.0, 6.06, 7.32], [1.55, 6.63, 8.25], [0.0, 7.6, 9.1], [1.56, 5.34, 9.62], [0.0, 4.47, 10.49], [1.56, 8.07, 11.36], [0.0, 5.84, 11.87], [1.56, 6.7, 12.74], [0.0, 7.57, 13.6], [1.56, 5.34, 14.1], [0.0, 4.47, 14.97], [1.56, 8.05, 15.82], [0.01, 5.81, 16.4], [1.58, 6.76, 17.22], [0.02, 7.61, 18.01], [1.71, 5.77, 19.16], [0.46, 4.34, 19.56], [1.41, 7.95, 20.4], [-0.0, 10.53, 7.32], [1.55, 11.09, 8.25], [0.0, 12.07, 9.1], [1.56, 9.81, 9.62], [0.0, 8.94, 10.49], [-4.66, 8.07, 11.36], [0.0, 10.31, 11.87], [-4.67, 6.7, 12.74], [0.0, 12.04, 13.6], [1.56, 9.81, 14.1], [-0.0, 8.93, 14.97], [-4.67, 8.06, 15.83], [-0.01, 10.29, 16.33], [1.55, 11.17, 17.18], [-0.01, 11.99, 18.0], [1.48, 9.93, 18.66], [-0.15, 8.99, 19.35], [-4.79, 7.81, 20.47], [3.11, 6.06, 7.32], [4.66, 6.63, 8.25], [3.11, 7.6, 9.1], [4.67, 5.34, 9.62], [3.11, 4.47, 10.49], [-1.55, 3.6, 11.36], [3.11, 5.84, 11.87], [4.67, 6.7, 12.74], [3.11, 7.57, 13.6], [4.67, 5.34, 14.1], [3.11, 4.47, 14.97], [-1.55, 3.62, 15.83], [3.1, 5.83, 16.36], [-1.55, 2.28, 17.18], [3.13, 7.63, 18.02], [4.68, 5.39, 18.55], [3.16, 4.54, 19.44], [-1.42, 3.63, 20.11], [-0.85, 9.8, 31.09], [-0.25, 8.19, 28.86], [0.89, 9.42, 27.7], [-0.79, 9.83, 26.5], [-0.22, 8.2, 25.26], [0.87, 9.45, 24.03], [-0.77, 9.85, 22.82], [-0.19, 8.23, 21.68], [-0.28, 12.65, 31.09], [0.32, 11.04, 28.86], [-4.76, 7.79, 27.7], [-0.23, 12.68, 26.5], [0.35, 11.06, 25.27], [-4.71, 7.8, 24.01], [-0.18, 12.7, 22.82], [0.32, 11.1, 21.64], [-3.68, 8.99, 31.09], [-3.08, 7.38, 28.86], [-1.93, 8.61, 27.7], [-3.62, 9.02, 26.5], [-3.04, 7.39, 25.25], [-1.9, 8.63, 24.0], [-3.6, 9.05, 22.8], [-3.09, 7.51, 21.54], [3.68, 5.74, 31.09], [4.27, 4.13, 28.86], [5.42, 5.36, 27.7], [3.73, 5.77, 26.5], [4.31, 4.16, 25.26], [5.47, 5.41, 24.02], [3.72, 5.82, 22.77], [4.29, 4.23, 21.62], [0.28, 2.08, 31.09], [-5.34, 9.41, 28.86], [2.02, 1.7, 27.7], [0.34, 2.11, 26.5], [-5.3, 9.44, 25.26], [2.02, 1.74, 24.0], [0.34, 2.17, 22.73], [-5.29, 9.49, 21.61], [3.11, 2.9, 31.09], [-2.51, 10.22, 28.86], [-1.37, 11.45, 27.7], [3.17, 2.93, 26.5], [-2.49, 10.25, 25.27], [-1.34, 11.46, 24.02], [3.21, 2.96, 22.79], [-2.39, 10.33, 21.62], [1.41, 7.77, 31.09], [2.01, 6.16, 28.86], [3.16, 7.39, 27.7], [1.47, 7.8, 26.5], [2.03, 6.17, 25.26], [3.15, 7.36, 23.98], [1.45, 7.77, 22.89], [1.85, 6.15, 21.24], [-1.98, 4.12, 31.09], [-1.38, 2.51, 28.86], [-0.24, 3.73, 27.7], [-1.92, 4.14, 26.5], [-1.35, 2.54, 25.24], [-0.23, 3.76, 23.92], [-1.93, 4.18, 22.7], [-1.36, 2.53, 21.6], [0.85, 4.93, 31.09], [1.45, 3.32, 28.86], [2.59, 4.54, 27.7], [0.9, 4.96, 26.5], [1.48, 3.35, 25.24], [2.64, 4.6, 23.98], [0.99, 4.95, 22.79], [1.5, 3.35, 21.52], [-4.24, 6.15, 31.09], [2.58, 9.01, 28.86], [-2.5, 5.76, 27.7], [-4.19, 6.18, 26.5], [2.61, 9.03, 25.25], [-2.49, 5.76, 23.96], [-4.17, 6.21, 22.77], [2.5, 9.02, 21.7], [-1.41, 6.96, 31.09], [-0.82, 5.35, 28.86], [0.33, 6.57, 27.7], [-1.36, 6.99, 26.5], [-0.8, 5.36, 25.24], [0.34, 6.51, 23.96], [-1.36, 6.97, 22.8], [-1.21, 5.57, 20.86]], "largest_force_eV_per_A": 0.077}, "notes_on_the_results": {"warnings": ["The joined cell has rearranged, moving an atom of O in RuO₂ by 2.0 Å, and another search could end elsewhere.", "The crystals have begun to react or mix, and the values include that. These atoms have lost at least half of their shortest bonds to their own crystal, and are bonded to the other: 2 O of RuO₂ (from Ru to Ti)."]}, "run_times": ["structure search with the learned potential PET-MAD and D3 (196 atoms): 574 s on 16 vCPUs (AMD EPYC).", "r²SCAN+rVV10 relaxation of a slab in our DFT code, 3 runs (88 to 196 atoms): 71 to 602 s each on 16 vCPUs (Intel Xeon).", "r²SCAN+rVV10 single point of a slab in our DFT code, 3 runs (88 to 196 atoms): 162 to 567 s each on 16 vCPUs (Intel Xeon)."]}